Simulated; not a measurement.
{"material": "amorphous SiO₂/largely crystalline HfO₂ with an oxide layer of 50% Ga and 50% Sn, at 3.6×10¹⁴ cations/cm²", "family": "thinner and thicker dipole layers between amorphous silica and largely crystalline hafnia", "design": {"dopant": "Sn", "codopant": "Ga", "share": 50, "cations": 4}, "added_cations_1e14_per_cm2": {"Ga": 1.81, "Sn": 1.81}, "method": "Learned potentials made this structure. NEP89 quenched the two films, and PET-MAD relaxed them, and then, with every mass set to 25 u, melted the middle of the stack at 5000 K, held it at 3200 K for 4.5 ps, cooled it to 1400 K in 9 ps and then to 100 K, and relaxed it. r²SCAN at 500 eV (PAW, Γ point, dipole correction) then relaxed it for up to 12 steps, towards 0.12 eV/Å. Atoms tagged 0 stayed where the potentials put them, and those tagged 2 moved as one body. The undoped stacks' and crystalline oxides' values were calculated beforehand in the DFT code, with the same PAW files. A threshold shift is the vacuum step of a blank, which is the same stack with a layer of HfO₂, less this stack's. The blank's layer has as many cations as this one. What HSE06 adds to the blank is taken from a blank with eight. No cell was tested for whether bonds still join the silica to the hafnia.", "check_against_measurements": "At this dose the method failed its check. With La, Al and Y, mean shifts from the blank were 0.165 V off, where predicting no shift gives 0.166, though the three came out in the measured order. From the stack with no layer, which wasn't the check's zero, they were 0.05 V off. The measured values were interpolated or scaled from other doses, and the other elements and quantities are unchecked at this one. No measured shift was compared for Ga. No measured shift was compared for Sn.", "limits": "There is no silicon channel, gate metal or fixed charge, and the layer was put at the interface by hand. The potentials have no explicit long-range electrostatics. PET-MAD's energies favour large dipoles more than r²SCAN's do, so it probably exaggerates differences between layers. The slab's free faces can set its gap. The melt's height is fixed by an assumed volume for each oxide, which the added thickness mostly repeats.", "note": "This is one small glass. Its step scatters from glass to glass by 0.6 to 1.2 V, depending on the layer, so only the mean of many is a prediction. A state's shares are as the DFT code divides it among the atoms, and another division would give other shares.", "zero_of_the_shifts": "The blank only adds HfO₂ to HfO₂, which should shift nothing, yet its vacuum step lies 0.21 ± 0.05 V from that of the stack with no layer, for an unknown cause. So the zero of these shifts is unsure by about that much, and those from the blank were mostly more negative than the measured ones.", "threshold_shift_of_all_cells_V": {"mean": 0.028, "standard_error": 0.079, "cells": 119, "mean_from_the_stack_with_no_layer": 0.277}, "r2SCAN": {"vacuum_step_hafnia_less_silica_eV": -1.196, "slab_gap_eV": 3.043, "highest_filled_state_shares": {"O": 0.95, "Si": 0.0, "Hf": 0.05, "Ga": 0.0, "Sn": 0.0}, "lowest_empty_state_shares": {"O": 0.57, "Si": 0.06, "Hf": 0.04, "Ga": 0.01, "Sn": 0.32}, "threshold_shift_V": -0.68, "largest_force_left_eV_per_angstrom": 0.031, "dopants": {"Ga": {"effective_coordination_number": 3.89, "oxygen_bond_angstrom": 1.869, "share_of_its_oxygens_on_Si": 0.38, "share_of_its_oxygens_on_Hf": 0.75}, "Sn": {"effective_coordination_number": 3.91, "oxygen_bond_angstrom": 1.981, "share_of_its_oxygens_on_Si": 0.5, "share_of_its_oxygens_on_Hf": 0.5}}, "Si_O_Si_bridges": 41, "oxygens_on_one_Si": 14, "O_O_bonds": 0}, "structure_from_the_learned_potentials": {"cell_angstrom": [10.5, 10.5, 28.0], "elements": "O Si Si Si O O O Si O O O Si Si O Si O Si Si Si O Si O O Si O O O Si Si O O O O O Si O O Si O O Si O O O O Si O O Si O O O O Si O Si O O O Si Si O O Si O O O O O O O O Hf O O Hf O O O O Hf O O Hf Hf O Hf O O O Hf O Hf O O O O O Hf O Hf O O O Hf O O Hf O O Hf Hf O O Hf O O O O Hf Hf O O O O Hf O Hf O O Hf O O O Hf O O O Hf O Hf O O Hf O Ga Sn O O O Sn O Ga O O", "tags": "11100011111001000110111001011001110001011000001100101011000001110010000121212211121221122211111221212111221211112122221122111122221211222222112111111111111", "positions_angstrom": [[6.533, 3.037, 14.155], [7.702, 6.602, 14.958], [6.383, 7.45, 9.362], [1.159, 3.825, 6.128], [6.919, 7.622, 6.144], [6.469, 1.469, 6.365], [10.23, 3.912, 9.998], [9.578, 2.58, 10.753], [1.138, 4.791, 14.192], [7.554, 0.047, 11.172], [1.365, 9.862, 10.928], [8.874, 3.632, 6.454], [10.361, 4.846, 8.629], [4.735, 4.692, 12.096], [3.841, 4.795, 5.932], [1.033, 4.197, 7.715], [7.846, 0.888, 7.043], [7.225, 1.144, 10.048], [4.78, 10.111, 9.923], [4.77, 3.497, 5.533], [7.966, 6.831, 11.986], [9.924, 2.584, 12.334], [0.853, 7.855, 12.72], [8.081, 8.376, 7.028], [1.217, 0.791, 8.365], [9.366, 6.02, 11.81], [1.856, 8.238, 7.546], [1.455, 9.307, 12.456], [0.544, 10.46, 9.609], [8.982, 2.022, 6.747], [10.392, 9.069, 8.998], [7.241, 6.235, 13.35], [5.505, 8.654, 10.02], [8.187, 8.396, 12.38], [2.26, 1.358, 7.262], [3.602, 4.779, 7.531], [3.718, 9.927, 8.755], [7.483, 9.847, 12.618], [2.317, 4.683, 5.34], [7.949, 2.542, 10.464], [3.298, 4.356, 11.464], [7.567, 8.204, 8.587], [1.594, 2.268, 6.113], [10.159, 4.002, 5.502], [4.715, 6.122, 5.61], [6.066, 3.047, 6.416], [5.904, 9.64, 13.033], [5.628, 0.997, 9.784], [0.318, 7.854, 8.021], [0.245, 6.421, 8.795], [10.08, 1.114, 10.206], [8.157, 9.908, 6.486], [2.194, 5.574, 11.346], [4.162, 3.597, 8.474], [8.268, 0.296, 13.67], [4.393, 10.19, 12.842], [7.372, 3.883, 5.892], [3.384, 2.216, 8.074], [7.768, 0.681, 8.628], [3.17, 9.232, 7.379], [5.41, 7.195, 6.62], [3.716, 3.854, 9.986], [7.035, 6.643, 10.637], [2.274, 3.476, 14.082], [5.585, 6.609, 8.135], [2.811, 0.039, 6.486], [2.51, 3.296, 12.458], [9.612, 7.793, 6.9], [8.996, 4.578, 7.776], [4.389, 8.449, 6.688], [5.712, 3.369, 7.988], [4.033, 10.397, 11.301], [4.168, 0.074, 22.232], [4.889, 7.225, 17.021], [5.64, 0.075, 20.847], [3.234, 0.343, 18.578], [2.875, 8.831, 22.604], [8.16, 7.073, 20.652], [7.161, 0.423, 16.643], [7.276, 8.022, 15.573], [5.35, 4.723, 13.942], [8.163, 3.574, 20.654], [6.607, 5.529, 15.572], [4.168, 3.574, 22.234], [6.752, 5.327, 21.138], [9.283, 6.224, 15.128], [3.54, 7.601, 15.42], [5.635, 7.075, 20.844], [0.069, 1.824, 22.655], [0.068, 8.825, 22.657], [8.137, 3.578, 18.563], [6.906, 5.274, 18.96], [0.456, 1.831, 16.928], [7.108, 1.78, 19.108], [9.484, 1.973, 15.339], [2.914, 0.075, 20.646], [5.316, 8.823, 22.66], [1.623, 2.111, 14.741], [9.42, 3.574, 22.235], [1.996, 8.851, 18.742], [1.501, 5.329, 21.133], [1.763, 8.816, 15.613], [1.351, 3.649, 16.948], [9.391, 2.057, 18.114], [1.505, 1.826, 21.131], [0.384, 7.078, 20.842], [2.406, 6.282, 16.459], [6.755, 1.824, 21.14], [4.681, 9.691, 18.198], [1.528, 1.839, 18.984], [6.04, 9.103, 16.867], [0.236, 5.54, 16.421], [5.64, 3.575, 20.848], [2.136, 0.596, 16.829], [1.504, 8.827, 21.13], [0.389, 0.076, 20.841], [0.066, 5.326, 22.657], [5.313, 5.326, 22.66], [1.567, 5.284, 19.067], [2.716, 3.516, 18.526], [9.418, 7.075, 22.234], [8.166, 0.068, 20.654], [4.07, 2.118, 18.297], [0.394, 7.154, 17.589], [9.394, 4.691, 17.507], [8.273, 0.237, 18.492], [2.912, 3.577, 20.65], [9.422, 0.072, 22.234], [8.126, 5.327, 22.608], [8.129, 1.827, 22.609], [2.572, 0.148, 14.916], [2.872, 5.331, 22.604], [7.214, 9.057, 18.569], [4.01, 5.109, 18.324], [6.753, 8.825, 21.138], [2.908, 7.084, 20.648], [0.387, 3.577, 20.842], [2.876, 1.828, 22.603], [4.165, 7.076, 22.233], [5.316, 1.824, 22.66], [2.562, 6.815, 18.411], [0.84, 10.465, 13.482], [8.126, 8.824, 22.61], [5.752, 5.31, 17.424], [3.696, 3.889, 14.738], [9.887, 1.26, 13.603], [7.414, 2.078, 15.562], [3.017, 9.189, 13.176], [10.082, 10.271, 17.45], [4.358, 9.477, 15.536], [0.675, 5.914, 12.544], [6.786, 3.424, 17.028], [0.753, 8.911, 17.216], [4.018, 0.938, 13.763], [4.386, 6.508, 14.129]]}, "structure_after_r2SCAN": {"cell_angstrom": [10.5, 10.5, 28.0], "elements": "O Si Si Si O O O Si O O O Si Si O Si O Si Si Si O Si O O Si O O O Si Si O O O O O Si O O Si O O Si O O O O Si O O Si O O O O Si O Si O O O Si Si O O Si O O O O O O O O Hf O O Hf O O O O Hf O O Hf Hf O Hf O O O Hf O Hf O O O O O Hf O Hf O O O Hf O O Hf O O Hf Hf O O Hf O O O O Hf Hf O O O O Hf O Hf O O Hf O O O Hf O O O Hf O Hf O O Hf O Ga Sn O O O Sn O Ga O O", "tags": "11100011111001000110111001011001110001011000001100101011000001110010000121212211121221122211111221212111221211112122221122111122221211222222112111111111111", "positions_angstrom": [[6.374, 3.308, 14.009], [7.507, 6.871, 14.877], [6.35, 7.487, 9.342], [1.159, 3.825, 6.128], [6.919, 7.622, 6.144], [6.469, 1.469, 6.365], [10.229, 3.955, 10.001], [9.52, 2.634, 10.7], [1.006, 5.02, 14.055], [7.467, 0.198, 11.181], [1.34, 9.956, 10.901], [8.874, 3.632, 6.454], [10.361, 4.846, 8.629], [4.612, 4.971, 11.99], [3.841, 4.795, 5.932], [1.033, 4.197, 7.715], [7.846, 0.888, 7.043], [7.17, 1.227, 9.997], [4.774, 10.161, 9.91], [4.77, 3.497, 5.533], [7.866, 6.955, 11.934], [9.806, 2.698, 12.281], [0.775, 8.006, 12.713], [8.081, 8.376, 7.028], [1.217, 0.791, 8.365], [9.268, 6.157, 11.75], [1.856, 8.238, 7.546], [1.364, 9.465, 12.44], [0.498, 10.496, 9.587], [8.982, 2.022, 6.747], [10.392, 9.069, 8.998], [7.083, 6.424, 13.281], [5.528, 8.722, 10.002], [8.081, 8.523, 12.3], [2.26, 1.358, 7.262], [3.602, 4.779, 7.531], [3.718, 9.927, 8.755], [7.396, 9.97, 12.608], [2.317, 4.683, 5.34], [7.906, 2.633, 10.349], [3.206, 4.528, 11.363], [7.567, 8.204, 8.587], [1.594, 2.268, 6.113], [10.159, 4.002, 5.502], [4.715, 6.122, 5.61], [6.066, 3.047, 6.416], [5.823, 9.805, 13.053], [5.582, 1.065, 9.71], [0.318, 7.854, 8.021], [0.245, 6.421, 8.795], [10.034, 1.164, 10.171], [8.157, 9.908, 6.486], [2.096, 5.736, 11.17], [4.162, 3.597, 8.474], [8.215, 0.384, 13.653], [4.314, 10.353, 12.839], [7.372, 3.883, 5.892], [3.384, 2.216, 8.074], [7.768, 0.681, 8.628], [3.17, 9.232, 7.379], [5.41, 7.195, 6.62], [3.678, 3.883, 9.964], [6.956, 6.665, 10.609], [2.131, 3.725, 13.989], [5.585, 6.609, 8.135], [2.811, 0.039, 6.486], [2.411, 3.51, 12.38], [9.612, 7.793, 6.9], [8.996, 4.578, 7.776], [4.389, 8.449, 6.688], [5.712, 3.369, 7.988], [4.017, 10.454, 11.277], [3.846, 0.448, 22.083], [4.679, 7.533, 16.861], [5.318, 0.45, 20.698], [2.986, 0.681, 18.459], [2.553, 9.206, 22.455], [7.838, 7.448, 20.504], [6.905, 0.735, 16.504], [7.075, 8.309, 15.447], [5.187, 5.003, 13.836], [7.842, 3.949, 20.505], [6.394, 5.823, 15.484], [3.846, 3.949, 22.086], [6.43, 5.702, 20.99], [9.082, 6.496, 15.049], [3.32, 7.883, 15.282], [5.313, 7.45, 20.696], [-0.253, 2.198, 22.506], [-0.254, 9.2, 22.508], [7.861, 3.925, 18.435], [6.598, 5.615, 18.808], [0.212, 2.135, 16.856], [6.81, 2.136, 18.96], [9.275, 2.266, 15.234], [2.593, 0.45, 20.497], [4.994, 9.198, 22.511], [1.45, 2.37, 14.621], [9.098, 3.949, 22.086], [1.681, 9.234, 18.643], [1.18, 5.703, 20.984], [1.574, 9.142, 15.539], [1.102, 3.968, 16.796], [9.099, 2.395, 17.98], [1.183, 2.201, 20.983], [0.062, 7.452, 20.693], [2.17, 6.595, 16.332], [6.433, 2.199, 20.991], [4.381, 9.989, 18.031], [1.231, 2.204, 18.835], [5.803, 9.388, 16.74], [0.016, 5.846, 16.349], [5.318, 3.95, 20.699], [1.893, 0.898, 16.721], [1.182, 9.202, 20.981], [0.067, 0.451, 20.692], [-0.255, 5.7, 22.508], [4.991, 5.7, 22.512], [1.253, 5.64, 18.909], [2.443, 3.884, 18.388], [9.096, 7.45, 22.086], [7.844, 0.443, 20.505], [3.783, 2.474, 18.168], [0.169, 7.507, 17.464], [9.16, 5.025, 17.432], [7.984, 0.595, 18.37], [2.591, 3.952, 20.502], [9.101, 0.447, 22.085], [7.804, 5.702, 22.459], [7.807, 2.202, 22.46], [2.408, 0.447, 14.824], [2.551, 5.705, 22.455], [6.922, 9.412, 18.463], [3.712, 5.482, 18.211], [6.432, 9.2, 20.989], [2.586, 7.459, 20.5], [0.066, 3.952, 20.693], [2.554, 2.202, 22.454], [3.843, 7.451, 22.084], [4.995, 2.199, 22.512], [2.239, 7.189, 18.288], [0.728, 10.662, 13.399], [7.804, 9.199, 22.462], [5.449, 5.609, 17.29], [3.55, 4.136, 14.666], [9.749, 1.428, 13.569], [7.213, 2.398, 15.46], [2.905, 9.375, 13.176], [9.815, 10.615, 17.329], [4.183, 9.757, 15.402], [0.601, 6.085, 12.388], [6.538, 3.732, 16.885], [0.5, 9.272, 17.083], [3.889, 1.164, 13.646], [4.178, 6.756, 14.025]]}, "run_times": ["melt and quench of 2 cells with the learned potential PET-MAD, 64 runs (155 atoms): 1,915 to 4,981 s each on 4 vCPUs (AMD EPYC, Intel Xeon).", "r²SCAN relaxation, 128 runs (155 atoms): 108 to 999 s each on 16 vCPUs (AMD EPYC, Intel Xeon).", "HSE06 single point, 4 runs (155 atoms): 549 to 798 s each on 16 vCPUs (AMD EPYC, Intel Xeon)."]}